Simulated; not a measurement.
{"formula": "DyVO3", "space_group": "P2_1/c", "property": "band gap and magnetic moments under pressure", "method": {"name": "r²SCAN+U (U = 1 eV on V), from cells of slightly less and more volume with the shape and atoms relaxed, at 0 K", "program": "our DFT code", "known_error": "In our tests of r²SCAN on nine mostly stiff crystals without moments, the gap's dE/d ln V was on average 1.0 eV from the measured one and its dE/dP 7 meV per GPa, though a soft crystal's error per GPa can be many times that, and those tests say nothing of a magnet's slopes; none of those tests used our PAW files with 4f in the core."}, "notes": ["With 4f held in the core, the band edges are those of the other electrons, and the real crystal may have a 4f level between them.", "The remaining notes are on the crystal's structure and ground state.", "Dy is calculated as trivalent, with its 4f electrons held in the core, so their moment and levels are left out. Its PAW file is pslibrary's, regenerated with an added f projector that was set by agreement with VASP.", "In our tests on oxides, the gap in r²SCAN with a U missed measured ones by 0.5 eV on average, and was about as often too wide as too narrow.", "r²SCAN+U can choose the wrong magnetic order, or give one to a crystal that really has none.", "With a U, an order of the d orbitals can distort a crystal far more than it really does."], "caution": "Some of these results are doubtful; see the notes after them.", "values": {"gap_slope_with_pressure_meV_per_GPa": -4.8, "gap_slope_with_log_volume_eV": 0.98, "least_direct_gap_slope_with_log_volume_eV": 0.76, "log_moment_slope_with_log_volume": 0.27, "hydrostatic_bulk_modulus_GPa": 202}, "structure": {"cell": {"a": 7.516, "b": 5.271, "c": 5.65, "beta": 90.08}, "sites": [["Dy", "4e", 0.2501, 0.0221, 0.4283], ["V", "2a", 0, 0, 0], ["V", "2b", 0.5, 0, 0], ["O", "4e", 0.0564, 0.1952, 0.6898], ["O", "4e", 0.2502, 0.6124, 0.5389], ["O", "4e", 0.4416, 0.1849, 0.7014]], "relaxed_in": "r²SCAN+U (U = 1 eV on V)", "starting_structure": "a calculated one from the Materials Project"}, "ground_state": {"method": "r²SCAN+U", "program": "our DFT code", "energy_above_hull_meV_per_atom": 0, "band_gap_eV": 1.34, "magnetic_order_without_4f_moments": "antiferromagnetic"}, "notes_on_the_results": {"notes": ["With 2% less and more volume (steps of 0.02 in ln V), and the shape and atoms relaxed, in the same magnetic order, the pressure changes by +4.22 and −3.88 GPa, which is a bulk modulus of 202 GPa. Each 1% of volume changes a by 0.36%, b by 0.39% and c by 0.25%, and the angles too.", "The r²SCAN+U gap changes by −20 meV when squeezed and by +19 meV when stretched, so dE/d ln V is 0.98 eV and dE/dP is −4.8 meV per GPa.", "The least direct gap changes by −15 meV when squeezed and by +15 meV when stretched, so its dE/d ln V is 0.76 eV and its dE/dP is −3.8 meV per GPa.", "The integral of the spin density's size, which is 0.40 μB per atom, changes by −0.54% when squeezed and by +0.53% when stretched, so d ln m/d ln V is 0.27.", "A slope of under 1 eV in the volume is within the method's error, so even its sign is unsure.", "The remaining notes are on the crystal's structure and ground state.", "The crystal's structure is within 0.1 Å of space group Pnma.", "The crystal's relaxation began in space group Pnma with 20 atoms in the primitive cell, and didn't keep that symmetry."]}, "run_times": {"this_property": ["Our DFT code, r²SCAN+U relaxation in a fixed cell, 9 runs (20 atoms, 160 k-points, spin-polarised): from 77 s (1 step) to 6.8 min (6 steps) on 16 vCPUs (Intel Xeon), summing to 25 min.", "Our DFT code, r²SCAN+U single point with band energies, 3 runs (20 atoms, 160 k-points, bands at 67 k-points, spin-polarised): 35 to 42 s each on 16 vCPUs (Intel Xeon), summing to 1.9 min.", "Together these used 7.1 vCPU-hours."]}}